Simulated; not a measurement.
{"film": "amorphous SiBCN with 8% H", "guest": "Cu", "charge": "+1", "method": "Plane-wave PAW DFT in our DFT code, at Γ, in fixed periodic cells with one added atom of the guest. Many starts were proposed by a learned potential, and r²SCAN found every structure here, with a cutoff of 330 eV, coarse grids and a held total spin. Energies are single points at those structures, with a free spin and the program's search for lower electronic states, in r²SCAN, r²SCAN+rVV10 and PBEsol at 570 eV, and in HSE06 and DD-PBE0 at 510 eV. (The cutoffs are smooth, and the program's warnings quote their upper ends, 10% higher.) Another method may prefer another site, spin or path than r²SCAN's. DD-PBE0 is PBE0 with 1/ε∞ of exact exchange, here 0.27. A full shell with a wide gap was tested for a magnetic state only in r²SCAN. There is no spin–orbit coupling, and no thermal or zero-point term. A cell's highest filled and lowest empty Kohn–Sham levels are given where they lie at the guest, shifted for its images, which can put them outside the gap.", "cells": "The film is modelled by 5 periodic cells, with no surface, which were chosen from 12 for a low energy and a wide gap. Each was built from chosen groups, with no dangling bond, by Wooten, Winer and Weaire's bond switching on our own rough springs, at a chosen 2.3 g/cm³, so its chemistry is assumed, and a deposited film has more defects. The learned potential PET-MAD-S 1.6 then relaxed each, with or without a brief anneal, and kept whichever of 20 or more local disturbances lowered it, and r²SCAN+rVV10 relaxed it to zero stress. This record uses 3 of them. Once relaxed, the first has a threefold Si, a twofold B and two threefold C, and the second a twofold N.", "check_against_measurements": "This film and charge haven't been checked. In the method's main check, which it missed, singly charged ions' barriers in SiO₂ and As₂Se₃ were about a quarter too low. Six looser comparisons were from 56% too low to 31% too high, and four disputed or doubtful measurements were missed by factors of 2 to 9.", "known_errors": "Cells' barriers scatter by a median 21% of their mean. A missed chain leaves a barrier too high, and a missed site too low. Searched twice as hard from another seed, 11 barriers under 2.8 eV moved by a mean of 7% (37% at worst). Higher ones are usually too high: 11 moved by a mean of 12% (39% at worst), mostly downwards. The RPA, at r²SCAN's structures, differed from 113 full shells' barriers by a mean of 4%, and VASP's r²SCAN from 14 barriers by 1%. In cells four times as large, 9 barriers at charge +1 moved by a mean of 1.4%, and 3 other saddles weren't found again. Real films have rarer and deeper traps, and other defects, than a few small cells do.", "film_alone": {"atoms_in_a_cell": {"Si": 28, "B": 24, "N": 54, "C": 8, "H": 10}, "density_g_per_cm3": 2.4, "r²SCAN_permittivity_at_Γ_as_a_median_of_three_cells": {"static": 6.78, "optical": 3.76}, "gap_at_Γ_eV": {"r²SCAN": 2.57, "r²SCAN+rVV10": 2.55, "PBEsol": 2.1, "HSE06": 3.32, "DD-PBE0": 4.23}, "flaws_summed_over_these_cells": {"Si with 3 bonds": 1, "Si with 5 bonds": 1, "B with 2 bonds": 1, "N with 4 bonds": 4, "C with 3 bonds": 2, "N with 2 bonds": 1, "B with 4 bonds": 2}}, "definitions": "A cell's barrier is the highest top on the lowest chain of hops found that takes the guest from its lowest site to a site at least 10 Å away, and counts from the lowest site. The search, in r²SCAN, pulled the guest from the low sites in many directions, ran elastic bands between some of them, converged the saddles that mattered, and relaxed to both sides of each. The other methods were run only at the first site and r²SCAN's one or two highest tops, so they can miss their own highest. It's that atom's own barrier, with no field and no other defect. The charge is the whole cell's, and the barrier has no correction for its images. The film's strain energy is that of its atoms as they stand, with the guest taken away, over the untouched film. Its lasting change compares the last site with the first, each emptied and relaxed. Two of the film's atoms count as bonded up to 0.33 Å over their covalent radii's sum, unless both are Si, Ge, B or P and they share two or more N, O or C neighbours. A bond is listed as broken or made only if their distance also changes by over 0.5 Å, and a metal's contacts with metals, Si or Ge aren't listed.", "this_charge's_mean_energy_over_the_stablest_at_mid-gap_eV": {"r²SCAN": 0.71, "HSE06": 0.14}, "methods_spread_percent_of_r²SCAN's": 15, "methods_agree_on_the_cells'_order": true, "rates": {"about": "log₁₀ of the rate a second of such a move, from each method's mean barrier, with an assumed prefactor of 10¹³ a second, no field, and the film and the charge unchanged. An error of 0.2 eV is 1.5 powers of ten at 400 °C.", "100 °C": {"r²SCAN": -12.8, "r²SCAN+rVV10": -12.9, "PBEsol": -13.6, "HSE06": -9.8, "DD-PBE0": -9.8, "r²SCAN's_slowest_and_fastest_cells": [-20.7, -7.8]}, "400 °C": {"r²SCAN": -1.3, "r²SCAN+rVV10": -1.4, "PBEsol": -1.7, "HSE06": 0.3, "DD-PBE0": 0.3, "r²SCAN's_slowest_and_fastest_cells": [-5.7, 1.4]}}, "by_cell": {"cell 1": {"search": "7 paths that a learned potential proposed, 216 pulls (16 of them drawing together atoms of the film that had lost a bond) and 8 bands met 90 sites and 42 converged saddles, in 10,427 force calls, of which the last 3,974 gained little or nothing.", "r²SCAN": {"lowest_site": {"film's_bonds_changed": {"broken": {"Si–N": 2, "Si–C": 2}, "made": {"Si–C": 1, "Si–N": 2, "C–N": 1}}, "neighbours_Å": "C 1.97, N 1.98, B 2.19, Si 2.26, N 2.43, Si 2.65", "guest's_Bader_charge_e": 0.3, "cell's_moment_μB": 0, "highest_filled_level": {"over_the_film's_valence_edge_eV": 0.35, "share_on_the_guest": 0.19}, "film's_strain_energy_eV": 1.23, "atoms_within_3.6_Å_of_the_guest_xyz": "C -1.88 0.57 -0.13; N 1.19 -1.48 0.53; B -1.96 -0.96 -0.15; Si 1.72 1.40 0.41; N 0.52 -0.81 -2.23; B 0.09 -2.43 0.60; N -1.96 0.93 1.32; B 1.82 -0.83 1.67; Si 0.82 0.95 -2.34; B -1.92 -0.34 2.03; N 1.86 1.84 -1.29; N -2.10 -1.70 -1.40; Si -0.65 -2.17 -2.03; N 2.76 0.19 1.27; B 2.17 -2.29 -0.24; C -2.50 -1.59 1.26; N -0.07 -3.16 -0.67; N -0.43 -2.80 1.88; N -0.29 3.32 0.73; Si -1.52 2.54 1.76; N -1.14 -0.55 3.23; Si -2.70 1.58 -1.53; B 1.68 -1.61 -2.65"}, "highest_top": {"distance_from_the_lowest_site_Å": 9.1, "film's_bonds_changed_since_then": {"broken": {"Si–N": 1, "B–C": 1, "C–N": 1}, "made": {"Si–N": 2, "Si–C": 1, "B–N": 1}}, "neighbours_Å": "N 2.07, N 2.27", "guest's_Bader_charge_e": 0.63, "cell's_moment_μB": 0, "lowest_empty_level": {"over_the_film's_valence_edge_eV": 1.75, "share_on_the_guest": 0.41}, "film's_strain_energy_eV": 0.35, "atoms_within_3.6_Å_of_the_guest_xyz": "N -1.79 0.70 -0.78; N -1.53 -0.46 1.62; H 1.71 -0.07 -1.70; H 1.29 1.89 -0.99; B -1.45 -1.86 0.99; C -1.69 -2.06 -0.49; Si -2.54 0.61 0.77; N 2.07 1.84 -0.34; Si -2.32 -0.79 -1.52; N 2.73 -0.10 -1.73; B -2.30 1.70 -1.69; B 3.20 1.06 -0.92"}, "hops": [{"top_eV": 1.84, "neighbours_at_the_top_Å": "C 1.87, N 2.06, Si 2.25, Si 2.90", "next_site_eV": 1.55, "neighbours_there_Å": "C 1.94, N 2.07, B 2.18, Si 2.23, Si 2.91", "guest_moves_Å": 0.3, "film's_largest_move_Å": 1.1}, {"top_eV": 2.3, "top_is": "the highest point of a pull or a band, as no saddle converged", "neighbours_at_the_top_Å": "C 1.79, N 2.16, Si 2.18, Si 2.44", "next_site_eV": 0.49, "neighbours_there_Å": "C 1.92, N 2.00, N 2.08, Si 2.43, Si 2.60", "guest_moves_Å": 0.7, "film's_largest_move_Å": 1.1, "lesser_sites_passed": 2}, {"top_eV": 2.22, "neighbours_at_the_top_Å": "N 1.98, C 2.10, Si 2.18, Si 2.23, N 2.26, N 2.31, C 2.35", "next_site_eV": 1.7, "neighbours_there_Å": "B 2.04, C 2.16, N 2.19, N 2.27, N 2.47, Si 2.48", "guest_moves_Å": 3.6, "film's_largest_move_Å": 0.2, "lesser_sites_passed": 1}, {"top_eV": 2.27, "neighbours_at_the_top_Å": "B 2.05, C 2.17, N 2.22, N 2.23, N 2.42, Si 2.49", "next_site_eV": 1.66, "neighbours_there_Å": "N 1.98, N 2.01, B 2.26, C 2.46", "guest_moves_Å": 2.2, "film's_largest_move_Å": 1.0, "lesser_sites_passed": 2}, {"top_eV": 2.0, "neighbours_at_the_top_Å": "C 2.03, N 2.10, B 2.22", "next_site_eV": 0.29, "neighbours_there_Å": "C 1.95, N 1.96, Si 3.02", "guest_moves_Å": 3.3, "film's_largest_move_Å": 1.0, "lesser_sites_passed": 3}, {"top_eV": 2.5, "neighbours_at_the_top_Å": "N 2.07, N 2.27", "next_site_eV": 1.68, "neighbours_there_Å": "N 1.96, N 1.98", "guest_moves_Å": 6.4, "film's_largest_move_Å": 1.3, "lesser_sites_passed": 1}], "film's_bonds_changed_at_the_end": {"broken": {"Si–N": 1, "B–C": 1, "C–N": 1}, "made": {"Si–N": 2, "Si–C": 1, "B–N": 1}}, "lasting_change_in_the_film_eV": -0.58}}, "cell 2": {"search": "218 pulls and 4 bands met 111 sites and 22 converged saddles, in 9,089 force calls, of which the last 3,816 gained little or nothing.", "r²SCAN": {"lowest_site": {"film's_bonds_changed": {"broken": {"Si–C": 1, "Si–N": 1, "B–C": 1, "B–N": 1}, "made": {"B–N": 3}}, "neighbours_Å": "N 1.90, C 1.93", "guest's_Bader_charge_e": 0.51, "cell's_moment_μB": 0, "highest_filled_level": {"over_the_film's_valence_edge_eV": 0.43, "share_on_the_guest": 0.06}, "film's_strain_energy_eV": -0.81, "atoms_within_3.6_Å_of_the_guest_xyz": "N 0.95 -1.11 1.23; C -0.45 1.28 -1.37; H 0.90 -0.76 2.19; Si 2.51 -0.46 0.49; B 0.80 1.10 -2.23; B -0.85 2.51 -0.61; N -1.03 -1.34 -2.15; Si -1.59 0.28 -2.30; C 2.68 -1.16 -1.14; N 0.88 -0.07 -3.02; B 0.19 -1.33 -2.86; N -2.04 2.48 0.22; Si 0.71 -2.88 1.25; N 2.88 1.19 1.02; N -3.05 0.29 -1.39; H 2.76 1.92 0.32"}, "highest_top": {"distance_from_the_lowest_site_Å": 9.7, "film's_bonds_changed_since_then": {"broken": {"B–C": 1}, "made": {"Si–C": 1, "B–N": 1}}, "neighbours_Å": "N 1.96, N 2.60, Si 2.83", "guest's_Bader_charge_e": 0.6, "cell's_moment_μB": 0, "lowest_empty_level": {"over_the_film's_valence_edge_eV": 1.59, "share_on_the_guest": 0.44}, "film's_strain_energy_eV": -1.7, "atoms_within_3.6_Å_of_the_guest_xyz": "N -0.23 -1.45 1.30; N -0.54 -1.57 -1.99; Si -1.96 -1.60 0.84; H -1.49 -1.21 -1.88; H 1.88 0.18 -1.92; N -2.78 -0.20 -0.01; N -1.30 2.47 0.18; H -1.22 2.39 -0.83; Si -2.39 1.22 0.90; N -1.72 0.65 2.39; Si 0.11 -0.80 2.96; Si 0.80 -2.92 1.10; N 1.75 -0.24 -2.83; C 0.67 0.88 3.20; Si 0.24 -0.87 -3.31; N -1.92 -2.84 -0.31; Si -0.65 -3.24 -1.32; B -0.71 1.39 3.23"}, "hops": [{"top_eV": 1.36, "top_is": "the highest point of a pull or a band, as no saddle converged", "neighbours_at_the_top_Å": "N 2.06, N 2.26, C 2.51", "next_site_eV": 0.53, "neighbours_there_Å": "N 1.98, N 2.03", "guest_moves_Å": 0.9, "film's_largest_move_Å": 0.9}, {"top_eV": 1.66, "neighbours_at_the_top_Å": "N 2.08, N 2.39", "next_site_eV": 0.45, "neighbours_there_Å": "N 1.95, N 1.98", "guest_moves_Å": 2.6, "film's_largest_move_Å": 1.8, "lesser_sites_passed": 1}, {"top_eV": 1.02, "neighbours_at_the_top_Å": "N 1.98, N 2.05", "next_site_eV": 0.22, "neighbours_there_Å": "N 2.01, N 2.06, N 2.18", "guest_moves_Å": 3.0, "film's_largest_move_Å": 1.2, "lesser_sites_passed": 1}, {"top_eV": 1.08, "neighbours_at_the_top_Å": "N 1.96, N 1.99, Si 2.46, N 2.54", "next_site_eV": 0.23, "neighbours_there_Å": "C 1.95, N 2.02, B 2.17", "guest_moves_Å": 5.5, "film's_largest_move_Å": 0.3, "lesser_sites_passed": 3}, {"top_eV": 1.06, "top_is": "the highest point of a pull or a band, as no saddle converged", "neighbours_at_the_top_Å": "C 2.16, N 2.34", "next_site_eV": 0.17, "neighbours_there_Å": "C 1.95, N 2.02, B 2.17", "guest_moves_Å": 0.0, "film's_largest_move_Å": 1.4, "lesser_sites_passed": 1}, {"top_eV": 1.7, "neighbours_at_the_top_Å": "N 1.96, N 2.60, Si 2.83", "next_site_eV": 1.39, "neighbours_there_Å": "N 1.93, N 1.98", "guest_moves_Å": 3.2, "film's_largest_move_Å": 0.4}], "film's_bonds_changed_at_the_end": {"broken": {"B–C": 1}, "made": {"Si–C": 1, "B–N": 1}}, "lasting_change_in_the_film_eV": -0.16}}, "cell 3": {"search": "183 pulls and 4 bands met 70 sites and 27 converged saddles, in 6,778 force calls, of which the last 3,855 gained little or nothing.", "r²SCAN": {"lowest_site": {"film's_bonds_changed": "none", "neighbours_Å": "N 1.94, N 1.98, N 2.42, N 2.48, B 2.53", "guest's_Bader_charge_e": 0.62, "cell's_moment_μB": 0, "highest_filled_level": {"over_the_film's_valence_edge_eV": -0.02, "share_on_the_guest": 0.65}, "film's_strain_energy_eV": 0.83, "atoms_within_3.6_Å_of_the_guest_xyz": "N -0.39 1.82 -0.55; N -0.02 -1.92 0.46; H 0.31 1.97 -1.27; N -2.38 0.23 -0.37; N -0.15 -1.25 -2.13; B -1.73 1.31 -1.29; B -2.24 0.36 1.11; Si -0.70 -2.50 -1.09; B 1.35 -2.48 0.25; H 1.20 1.68 2.05; N -2.08 -0.84 1.95; C 2.16 -1.87 -1.12; Si -1.11 -2.26 1.76; Si 0.00 3.13 0.62; B 1.16 -1.86 -2.38; N -1.52 0.69 -2.79; N 1.36 2.57 1.58; B -0.90 -0.53 -3.16; B 3.17 -0.62 -0.97; N -2.54 1.59 1.86"}, "highest_top": {"distance_from_the_lowest_site_Å": 4.5, "film's_bonds_changed_since_then": "none", "neighbours_Å": "N 2.04, N 2.10, H 2.15, N 2.21", "guest's_Bader_charge_e": 0.66, "cell's_moment_μB": 0, "highest_filled_level": {"over_the_film's_valence_edge_eV": -0.48, "share_on_the_guest": 0.42}, "film's_strain_energy_eV": 0.68, "atoms_within_3.6_Å_of_the_guest_xyz": "N -1.67 1.17 -0.04; N -0.47 -1.89 0.80; H 1.07 0.36 1.83; N -0.44 0.03 -2.16; B -1.89 -1.49 0.57; Si -2.07 0.02 -1.43; N 0.55 -0.07 2.58; B 0.19 -2.72 -0.27; N 1.35 -2.21 -1.06; Si 0.50 -1.43 -2.45; B -2.63 0.84 1.00; Si -0.15 -1.63 2.50; C -2.34 -1.79 -0.91; N -2.68 -0.54 1.45; Si -1.66 2.76 -0.74; B -0.66 1.22 -3.06; N -0.97 2.45 -2.32; B -1.40 -2.79 -1.66"}, "hops": [{"top_eV": 1.23, "neighbours_at_the_top_Å": "N 2.14, B 2.36, N 2.44, N 2.55", "next_site_eV": 0.75, "neighbours_there_Å": "N 2.00, N 2.02, C 2.42", "guest_moves_Å": 2.6, "film's_largest_move_Å": 1.3}, {"top_eV": 1.31, "neighbours_at_the_top_Å": "N 2.00, B 2.11, N 2.51, B 2.51", "next_site_eV": 0.8, "neighbours_there_Å": "C 1.99, N 2.00, B 2.13, N 2.25, Si 2.44", "guest_moves_Å": 3.3, "film's_largest_move_Å": 0.6, "lesser_sites_passed": 1}, {"top_eV": 1.13, "neighbours_at_the_top_Å": "N 2.02, N 2.18, Si 2.36, C 2.41, B 2.42", "next_site_eV": 0.33, "neighbours_there_Å": "N 1.85, N 1.88", "guest_moves_Å": 2.2, "film's_largest_move_Å": 0.9}, {"top_eV": 1.54, "neighbours_at_the_top_Å": "N 2.04, N 2.10, H 2.15, N 2.21", "next_site_eV": 0.34, "neighbours_there_Å": "N 1.89, N 1.91, H 2.10", "guest_moves_Å": 4.5, "film's_largest_move_Å": 1.0, "lesser_sites_passed": 3}, {"top_eV": 0.92, "neighbours_at_the_top_Å": "N 1.92, N 2.44, N 2.46, Si 2.55", "next_site_eV": 0.28, "neighbours_there_Å": "N 1.86, N 1.94", "guest_moves_Å": 2.8, "film's_largest_move_Å": 0.6, "lesser_sites_passed": 1}, {"top_eV": 0.93, "neighbours_at_the_top_Å": "N 2.13, N 2.27, N 2.42, Si 2.42", "next_site_eV": 0.78, "neighbours_there_Å": "N 2.09, C 2.10, N 2.14, Si 2.32, Si 2.46", "guest_moves_Å": 2.9, "film's_largest_move_Å": 0.8, "lesser_sites_passed": 2}], "film's_bonds_changed_at_the_end": "none", "lasting_change_in_the_film_eV": 0.0}}}, "doubts": ["Some of these results are doubtful; see the notes after them."], "notes_on_the_results": {"doubts": ["At the lowest site in cell 1, the guest binds to or undoes a flaw of the cell's own (C with 3 bonds, Si with 3 bonds, Si with 5 bonds), which may hold some of the charge, and may be rarer in a real film.", "At the lowest site in cell 2, the guest binds to or undoes a flaw of the cell's own (N with 2 bonds), which may hold some of the charge, and may be rarer in a real film."]}, "run_times": ["further relaxations at one charge, in r²SCAN at the searches' cutoff, in our DFT code, 3 runs (125 atoms): 80 to 109 s each on one H200.", "a stretch of the search for hops, in r²SCAN at the searches' cutoff, in our DFT code, 4 runs (125 atoms): 431 to 1,009 s each on one H200.", "searches for saddles and their ends with a learned potential, and not DFT, 2 runs (125 atoms): 281 to 285 s each on one shared H100.", "saddles from proposed paths, in r²SCAN at the searches' cutoff, in our DFT code (125 atoms): 118 s on one H200.", "bands that could complete a lower chain, in r²SCAN at the searches' cutoff, in our DFT code (125 atoms): 40 s on one H100.", "single points in r²SCAN, with the search for lower states, in our DFT code, 11 runs (124 to 125 atoms): 103 to 861 s each on 8 vCPUs (AMD EPYC, Intel Xeon).", "single points in r²SCAN, then r²SCAN+rVV10, then PBEsol, with the search for lower states, in our DFT code, 7 runs (125 atoms): 105 to 492 s each on 8 vCPUs (AMD EPYC, Intel Xeon).", "single points in HSE06, then DD-PBE0, with the search for lower states, in our DFT code, 7 runs (125 atoms): 14 to 47 s each on one H200.", "relaxations of the film with the guest taken out, in r²SCAN at the searches' cutoff, in our DFT code, 3 runs (124 atoms): 184 to 237 s each on 4 vCPUs (Intel Xeon).", "single point with r²SCAN, then the RPA, in our DFT code, 2 runs (125 atoms): 38 to 40 s each on one H200."]}